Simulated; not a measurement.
{"formula": "Mn2FeWO6", "space_group": "P1", "property": "surface energy and band edges", "of": {"face": "(-1 1 1)", "terminations": ["half a plane of O, with O at 0.19 Å and 2 O at 1.08 Å beneath it as cut", "half a plane of O, with O at 0.54 Å, O at 0.71 Å and 2 Mn at 1.17 Å beneath it as cut"]}, "method": {"name": "r²SCAN+U (U = 1.7 eV on Mn, 2.5 eV on Fe and 3 eV on W) on a slab", "program": "dft"}, "notes": ["Those differ slightly, which adds to the error of any difference between the runs, and can by itself fail a check.", "The cut leaves half of one plane on each side, and a face that ends in a whole plane can have very different values.", "The slab's two sides differ, so its energy and stress are their means, and any pair of numbers is in the order of the terminations.", "With a U, the d or f electrons at a face may have several states, and no other was sought.", "The slab is bare and stoichiometric. A learned potential (PET-OMat) chose its cut.", "The values leave out spin–orbit coupling.", "The remaining notes are on the crystal's structure and ground state.", "In our tests on oxides, the gap in r²SCAN with a U missed measured ones by 0.5 eV on average, and was about as often too wide as too narrow.", "With spin–orbit coupling a gap in r²SCAN+U is usually too narrow, so it needn't be nearer the real one than the gap without.", "r²SCAN+U can choose the wrong magnetic order, or give one to a crystal that really has none.", "With a U, an order of the d orbitals can distort a crystal far more than it really does."], "caution": "Some of these results are doubtful; see the notes after them.", "structure": {"cell": {"a": 5.286, "b": 5.292, "c": 5.53, "alpha": 117.43, "beta": 91.47, "gamma": 119.3}, "sites": [["Mn", "1a", 0, 0, 0], ["Mn", "1a", 0.4925, 0.9879, 0.4834], ["Fe", "1a", 0.7721, 0.546, 0.3276], ["W", "1a", 0.2813, 0.5623, 0.8448], ["O", "1a", 0.0815, 0.7247, 0.1225], ["O", "1a", 0.1635, 0.7041, 0.6335], ["O", "1a", 0.399, 0.4705, 0.1296], ["O", "1a", 0.5326, 0.4598, 0.6458], ["O", "1a", 0.6447, 0.0334, 0.1155], ["O", "1a", 0.9291, 0.1088, 0.6478]], "relaxed_in": "r²SCAN+U (U = 1.7 eV on Mn, 2.5 eV on Fe and 3 eV on W)", "starting_structure": "a calculated one from the Materials Project", "slab": {"atoms": 120, "thickness_A": 16.8, "surface_cell": {"a": 5.35, "b": 15.1, "gamma": 90.0}}}, "values": {"mean_surface_energy_J_per_m2": null, "ionisation_energy_eV": null, "electron_affinity_eV": null}, "ground_state": {"method": "r²SCAN+U", "program": "dft", "energy_above_hull_meV_per_atom": 33, "magnetic_order": "antiferromagnetic"}, "notes_on_the_results": {"notes": ["As cut, the slab has an electric field inside, from a polar cut or from charge that passes between its sides, and it wasn't relaxed. Another termination of this face needn't have one. Such a field tilts a slab's levels, and makes its energy depend on its thickness. So its figures are unreliable, and none is given as a value.", "The cut breaks 9.9 Mn–O (2.12 to 2.41 Å), 6.2 Fe–O (2.10 to 2.31 Å) and 3.7 W–O (1.87 to 1.99 Å) bonds per nm², for the two new faces together.", "The remaining notes are on the crystal's structure and ground state.", "The crystal's relaxation began in space group R3 with 10 atoms in the primitive cell, and didn't keep that symmetry.", "The lowest calculated mixture of competing phases rests on the fitted energy of Fe, with which that metal's compounds are usually off by 0.1 eV for each of its atoms, and seldom by over 0.3. Alloys and other metal-rich compounds of Fe are left out in r²SCAN+U, and one of them might lower the mixture."], "on_the_method": {"known_error": "None applies, since it gives no value."}}, "run_times": {"this_property": ["The learned potential PET-OMat, first guess at the structure, which DFT may not use (20 atoms): 15 s on 4 vCPUs (AMD EPYC).", "The learned potential PET-OMat, screening and relaxations of candidate slabs, 5 runs: from 73 s (at most 96 atoms, 1 face) to 5.9 min (at most 96 atoms, 13 faces) on 16 vCPUs, summing to 13 min.", "r²SCAN+U single point, 10 runs (spin-polarised): from 15 s (20 atoms, 48 k-points) to 13 min (120 atoms, 8 k-points, cell with vacuum) on 16 vCPUs (AMD EPYC), summing to 25 min.", "r²SCAN+U single point, 2 runs (120 atoms, 44 k-points, spin-polarised, cell with vacuum): 28 to 48 min each on 32 vCPUs (AMD EPYC).", "r²SCAN+U relaxation in a fixed cell, 3 runs (spin-polarised): from 49 s (20 atoms, 48 k-points, 6 steps) to 4.9 min (60 atoms, 16 k-points, cell with vacuum, 8 steps) on 16 vCPUs (AMD EPYC), summing to 9.3 min.", "r²SCAN+U single point with band energies, 2 runs (spin-polarised): 12 s (20 atoms, 32 k-points, bands at 1 k-point) and 3.7 min (60 atoms, 16 k-points, bands at 38 k-points, cell with vacuum) on 16 vCPUs (AMD EPYC).", "HSE06 single point with band energies (20 atoms, 32 k-points, bands at 3 k-points, spin-polarised): 94 s on 16 vCPUs (AMD EPYC).", "PBEsol+U single point, 2 runs (20 atoms, 12 k-points, spin-polarised): 16 to 17 s each on 4 vCPUs (AMD EPYC).", "PBEsol+U search for the lowest filling of the orbitals (20 atoms, 12 k-points, spin-polarised, light settings): 68 s on 4 vCPUs (AMD EPYC).", "HSE06 single point with band energies (20 atoms, 32 k-points, bands at 3 k-points, spin-polarised): 8.3 min on 16 vCPUs (AMD EPYC).", "HSE06 single point (40 atoms, 9 k-points, spin-polarised, cell with vacuum): 45 min on 16 vCPUs (AMD EPYC).", "r²SCAN+U single point, with its SCF unconverged, 4 runs (120 atoms, spin-polarised, cell with vacuum): from 36 min (8 k-points) to 8.8 h (44 k-points) on 32 vCPUs, summing to 14 h.", "r²SCAN+U single point, 2 runs (120 atoms, 8 k-points, spin-polarised, cell with vacuum): 2.5 to 4.5 h each on 32 vCPUs (AMD EPYC).", "r²SCAN+U single point, out of memory (120 atoms, 44 k-points, spin-polarised, cell with vacuum): 35 s on 32 vCPUs (Intel Xeon).", "r²SCAN+U single point (120 atoms, 9 k-points, spin-polarised, cell with vacuum): 15 min on 32 vCPUs (AMD EPYC).", "r²SCAN+U single point (20 atoms, 81 k-points, spin-polarised): 17 s on 16 vCPUs (AMD EPYC).", "Together these used 738 vCPU-hours.", "These runs were for 5 cuts of its faces together."]}}